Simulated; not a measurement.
{"material": "amorphous SiO₂/largely crystalline HfO₂ with an oxide layer of 75% Be and 25% Ce", "family": "dipole layers between amorphous silica and largely crystalline hafnia", "design": {"dopant": "Be", "codopant": "Ce", "share": 25}, "added_cations_1e14_per_cm2": {"Be": 5.44, "Ce": 1.81}, "method": "Learned potentials made this structure. NEP89 quenched the two films, and PET-MAD relaxed them, and then, with every mass set to 25 u, melted the middle of the stack at 5000 K, held it at 3200 K for 4.5 ps, cooled it to 1400 K in 9 ps and then to 100 K, and relaxed it. r²SCAN at 500 eV (PAW, Γ point, dipole correction) then relaxed it for up to 12 steps, towards 0.12 eV/Å. Atoms tagged 0 stayed where the potentials put them, and those tagged 2 moved as one body. The undoped stacks' and crystalline oxides' values were calculated beforehand in the DFT code, with the same PAW files. A threshold shift is the vacuum step of a blank, which is the same stack with a layer of HfO₂, less this stack's.", "check_against_measurements": "This method missed its check: for six elements, differences between mean shifts were 0.32 V off, where 0.25 was allowed and predicting no change gives 0.44. That supports a large change's direction, and not its size. The other quantities are unchecked. No measured shift was compared for Be. No measured shift was compared for Ce.", "limits": "There is no silicon channel, gate metal or fixed charge, and the layer was put at the interface by hand. The potentials have no explicit long-range electrostatics. PET-MAD's energies favour large dipoles more than r²SCAN's do, so it probably exaggerates differences between layers. The slab's free faces can set its gap. The melt's height is fixed by an assumed volume for each oxide, which the added thickness mostly repeats.", "note": "This is one small glass. Its step scatters from glass to glass by 0.6 to 1.2 V, depending on the layer, so only the mean of many is a prediction. A state's shares are as the DFT code divides it among the atoms, and another division would give other shares.", "zero_of_the_shifts": "The blank only adds HfO₂ to HfO₂, which should shift nothing, yet its vacuum step lies 0.26 ± 0.05 V from that of the stack with no layer, for an unknown cause. So the zero of these shifts is unsure by about that much, and those from the blank were mostly more negative than the measured ones. This layer's mean shift is negative from the blank and positive from the stack with no layer, so the calculation doesn't show which way it moves a threshold.", "threshold_shift_of_all_cells_V": {"mean": -0.1, "standard_error": 0.067, "cells": 124, "mean_from_the_stack_with_no_layer": 0.153}, "r2SCAN": {"vacuum_step_hafnia_less_silica_eV": -1.616, "slab_gap_eV": 0.713, "highest_filled_state_shares": {"O": 0.95, "Si": 0.01, "Hf": 0.04, "Be": 0.01, "Ce": 0.0}, "lowest_empty_state_shares": {"O": 0.03, "Si": 0.0, "Hf": 0.0, "Be": 0.0, "Ce": 0.97}, "threshold_shift_V": -0.161, "largest_force_left_eV_per_angstrom": 0.109, "dopants": {"Be": {"effective_coordination_number": 3.28, "oxygen_bond_angstrom": 1.575, "share_of_its_oxygens_on_Si": 0.59, "share_of_its_oxygens_on_Hf": 0.71}, "Ce": {"effective_coordination_number": 4.74, "oxygen_bond_angstrom": 2.228, "share_of_its_oxygens_on_Si": 1.0, "share_of_its_oxygens_on_Hf": 0.36}}, "Si_O_Si_bridges": 36, "oxygens_on_one_Si": 26, "O_O_bonds": 0}, "structure_from_the_learned_potentials": {"cell_angstrom": [10.5, 10.5, 29.0], "elements": "O O Si O Si Si Si O O O O Si O O O O O O O Si O Si O Si O Si Si O O Si O Si O O O O O Si O O Si O Si Si O O Si O O O O Si Si O O O Si O Si O O O O O O O O Si O Si Si O O O O O Hf O O Hf Hf Hf O O Hf O O O O O Hf O O Hf Hf Hf Hf O O O O O Hf O Hf O O O Hf O O O O O O O Hf Hf Hf Hf Hf O Hf Hf O O O O O O Hf O O Hf O O O Hf O O Hf O O O Be Be O Ce O O Be O Be Be O O O Be O O O Ce", "tags": "101011100100100101101010100100100100001110111010000001001110011101100010112121111111211222211212121111211221211222221111112121111111211112211111111111111111111111", "positions_angstrom": [[3.511, 1.147, 10.207], [4.858, 1.587, 7.913], [4.903, 6.803, 9.872], [4.294, 5.002, 6.991], [2.755, 2.744, 13.169], [2.589, 0.438, 11.354], [4.717, 4.065, 17.084], [9.667, 4.363, 6.395], [8.791, 8.791, 8.539], [1.36, 10.067, 10.784], [9.619, 6.216, 8.059], [8.195, 3.984, 7.016], [3.88, 5.98, 10.839], [8.882, 0.385, 5.444], [7.023, 5.058, 6.66], [1.917, 1.78, 12.111], [2.601, 3.229, 6.179], [5.282, 8.54, 13.61], [7.039, 3.976, 10.845], [2.325, 1.642, 6.28], [3.919, 6.15, 13.53], [7.65, 1.052, 6.29], [1.576, 6.534, 16.511], [9.894, 7.629, 8.795], [8.307, 9.456, 14.738], [5.708, 5.776, 7.248], [1.197, 8.036, 6.519], [9.596, 3.148, 10.784], [0.794, 8.129, 8.117], [0.125, 5.529, 6.965], [5.733, 7.76, 10.902], [8.999, 10.402, 8.544], [2.305, 1.253, 7.883], [3.133, 4.034, 12.334], [0.942, 1.291, 5.538], [7.701, 0.554, 7.842], [5.988, 5.991, 8.835], [3.509, 1.893, 8.79], [10.199, 1.404, 14.826], [6.862, 9.915, 11.99], [3.058, 5.658, 12.224], [0.524, 9.231, 5.667], [6.329, 8.437, 12.291], [1.887, 8.045, 16.045], [4.543, 4.109, 15.431], [8.339, 3.732, 8.613], [1.245, 1.727, 15.31], [3.242, 3.494, 8.8], [4.696, 9.592, 7.356], [5.389, 7.23, 6.586], [7.774, 2.646, 6.237], [4.857, 0.524, 6.655], [4.173, 8.086, 7.264], [9.016, 5.674, 10.521], [3.883, 7.493, 8.757], [3.593, 0.827, 5.671], [8.513, 4.187, 10.133], [10.444, 3.188, 19.089], [10.309, 9.674, 11.142], [1.544, 5.079, 7.625], [6.196, 0.616, 5.756], [7.32, 2.133, 12.805], [5.891, 4.229, 13.351], [10.176, 8.012, 10.385], [0.556, 6.672, 5.898], [9.365, 0.092, 10.108], [1.545, 3.018, 14.258], [10.387, 0.167, 6.024], [2.803, 8.039, 6.403], [2.924, 4.26, 7.394], [7.097, 3.714, 12.42], [10.269, 0.291, 7.634], [5.101, 2.857, 20.349], [8.544, 0.947, 20.756], [6.12, 4.55, 21.732], [3.972, 1.989, 13.882], [1.845, 6.296, 22.709], [5.07, 6.207, 20.108], [8.836, 6.08, 14.855], [4.032, 10.232, 14.405], [7.428, 7.723, 15.142], [4.979, 10.018, 18.152], [5.676, 6.537, 15.225], [8.48, 8.214, 20.731], [9.53, 1.048, 22.487], [8.76, 1.768, 17.154], [9.629, 9.88, 18.527], [6.118, 1.049, 21.74], [8.316, 2.797, 22.834], [3.174, 8.048, 22.67], [7.008, 6.302, 21.114], [3.291, 8.276, 15.175], [6.121, 4.782, 17.671], [1.845, 9.793, 22.713], [4.069, 7.972, 20.848], [7.008, 2.799, 21.114], [1.935, 2.623, 18.67], [8.314, 6.292, 22.829], [7.268, 6.695, 19.095], [8.844, 7.577, 16.698], [10.367, 7.384, 19.025], [1.878, 9.004, 17.392], [9.532, 4.548, 22.474], [1.451, 2.207, 16.794], [7.716, 3.41, 17.302], [3.17, 1.046, 22.66], [0.093, 2.79, 21.771], [7.498, 7.456, 12.945], [7.008, 9.8, 21.117], [8.75, 4.856, 20.638], [2.716, 6.266, 20.895], [8.313, 9.794, 22.84], [0.092, 6.295, 21.773], [0.092, 9.794, 21.782], [6.117, 8.05, 21.741], [0.805, 4.543, 23.547], [4.083, 4.559, 20.879], [4.173, 1.164, 20.868], [10.118, 9.884, 14.285], [10.229, 5.315, 19.095], [5.846, 2.55, 14.773], [1.476, 6.072, 12.246], [9.53, 8.048, 22.483], [8.329, 8.343, 18.476], [3.172, 4.55, 22.659], [4.262, 8.203, 18.674], [5.843, 2.552, 16.791], [2.333, 9.307, 20.705], [9.99, 0.407, 12.402], [1.623, 4.876, 18.593], [5.516, 6.746, 17.921], [4.924, 9.816, 20.572], [0.805, 1.048, 23.556], [9.435, 1.431, 18.939], [4.542, 10.435, 16.341], [3.719, 3.336, 18.102], [7.692, 2.804, 19.265], [1.844, 2.795, 22.707], [0.804, 8.042, 23.554], [6.491, 8.306, 17.046], [0.986, 9.28, 19.086], [0.958, 0.854, 19.261], [6.945, 9.871, 19.046], [2.625, 2.877, 20.777], [5.011, 5.276, 14.403], [2.363, 5.682, 17.481], [0.634, 8.461, 15.117], [10.037, 2.446, 12.679], [5.947, 0.605, 14.22], [9.208, 5.028, 17.389], [8.277, 4.726, 14.466], [7.641, 3.616, 15.253], [9.357, 6.195, 16.339], [4.442, 7.394, 14.411], [3.665, 0.837, 18.951], [3.456, 10.157, 12.419], [2.008, 0.389, 14.814], [6.771, 0.596, 12.906], [8.531, 4.401, 12.961], [10.238, 8.697, 12.568], [3.906, 5.643, 17.342], [9.813, 6.59, 12.266]]}, "structure_after_r2SCAN": {"cell_angstrom": [10.5, 10.5, 29.0], "elements": "O O Si O Si Si Si O O O O Si O O O O O O O Si O Si O Si O Si Si O O Si O Si O O O O O Si O O Si O Si Si O O Si O O O O Si Si O O O Si O Si O O O O O O O O Si O Si Si O O O O O Hf O O Hf Hf Hf O O Hf O O O O O Hf O O Hf Hf Hf Hf O O O O O Hf O Hf O O O Hf O O O O O O O Hf Hf Hf Hf Hf O Hf Hf O O O O O O Hf O O Hf O O O Hf O O Hf O O O Be Be O Ce O O Be O Be Be O O O Be O O O Ce", "tags": "101011100100100101101010100100100100001110111010000001001110011101100010112121111111211222211212121111211221211222221111112121111111211112211111111111111111111111", "positions_angstrom": [[3.538, 1.112, 10.191], [4.858, 1.587, 7.913], [4.896, 6.772, 9.855], [4.294, 5.002, 6.991], [2.821, 2.643, 13.123], [2.634, 0.349, 11.312], [4.812, 3.973, 17.048], [9.667, 4.363, 6.395], [8.791, 8.791, 8.539], [1.402, 9.99, 10.727], [9.619, 6.216, 8.059], [8.195, 3.984, 7.016], [3.869, 5.923, 10.792], [8.882, 0.385, 5.444], [7.023, 5.058, 6.66], [1.953, 1.673, 12.097], [2.601, 3.229, 6.179], [5.378, 8.435, 13.578], [7.108, 3.857, 10.832], [2.325, 1.642, 6.28], [3.985, 6.023, 13.476], [7.65, 1.052, 6.29], [1.667, 6.367, 16.403], [9.894, 7.629, 8.795], [8.432, 9.344, 14.678], [5.708, 5.776, 7.248], [1.197, 8.036, 6.519], [9.672, 3.054, 10.749], [0.794, 8.129, 8.117], [0.125, 5.529, 6.965], [5.747, 7.687, 10.899], [8.999, 10.402, 8.544], [2.305, 1.253, 7.883], [3.188, 3.919, 12.263], [0.942, 1.291, 5.538], [7.701, 0.554, 7.842], [5.988, 5.991, 8.835], [3.509, 1.893, 8.79], [10.25, 1.36, 14.764], [6.959, 9.812, 11.944], [3.1, 5.549, 12.183], [0.524, 9.231, 5.667], [6.41, 8.344, 12.25], [1.967, 7.887, 15.968], [4.622, 3.991, 15.393], [8.339, 3.732, 8.613], [1.306, 1.647, 15.256], [3.242, 3.494, 8.8], [4.696, 9.592, 7.356], [5.389, 7.23, 6.586], [7.774, 2.646, 6.237], [4.857, 0.524, 6.655], [4.173, 8.086, 7.264], [9.087, 5.582, 10.554], [3.883, 7.493, 8.757], [3.593, 0.827, 5.671], [8.575, 4.109, 10.135], [10.543, 3.075, 19.018], [10.351, 9.619, 11.108], [1.544, 5.079, 7.625], [6.196, 0.616, 5.756], [7.429, 1.999, 12.764], [5.949, 4.08, 13.308], [10.157, 7.97, 10.389], [0.556, 6.672, 5.898], [9.403, 0.064, 10.104], [1.608, 2.938, 14.204], [10.387, 0.167, 6.024], [2.803, 8.039, 6.403], [2.924, 4.26, 7.394], [7.167, 3.572, 12.398], [10.269, 0.291, 7.634], [5.231, 2.764, 20.285], [8.668, 0.846, 20.688], [6.242, 4.455, 21.662], [4.016, 1.879, 13.856], [1.968, 6.202, 22.638], [5.192, 6.113, 20.039], [8.917, 5.959, 14.781], [4.086, 10.101, 14.351], [7.506, 7.632, 15.107], [5.098, 9.935, 18.084], [5.776, 6.409, 15.126], [8.604, 8.12, 20.656], [9.653, 0.953, 22.416], [8.868, 1.661, 17.075], [9.764, 9.771, 18.432], [6.241, 0.955, 21.669], [8.439, 2.703, 22.763], [3.297, 7.953, 22.6], [7.13, 6.207, 21.043], [3.364, 8.145, 15.094], [6.222, 4.686, 17.608], [1.968, 9.699, 22.642], [4.195, 7.883, 20.786], [7.131, 2.704, 21.044], [2.04, 2.519, 18.625], [8.437, 6.197, 22.759], [7.388, 6.594, 19.025], [8.929, 7.453, 16.634], [10.472, 7.273, 18.946], [1.984, 8.835, 17.32], [9.655, 4.453, 22.403], [1.558, 2.121, 16.728], [7.816, 3.296, 17.243], [3.293, 0.951, 22.589], [0.216, 2.695, 21.7], [7.603, 7.362, 12.872], [7.131, 9.705, 21.047], [8.857, 4.75, 20.566], [2.845, 6.172, 20.832], [8.436, 9.699, 22.769], [0.215, 6.2, 21.703], [0.215, 9.699, 21.711], [6.24, 7.955, 21.67], [0.928, 4.448, 23.476], [4.207, 4.459, 20.813], [4.304, 1.07, 20.806], [10.248, 9.8, 14.26], [10.33, 5.189, 19.014], [5.911, 2.416, 14.756], [1.506, 5.938, 12.243], [9.653, 7.953, 22.412], [8.458, 8.24, 18.418], [3.295, 4.455, 22.588], [4.374, 8.119, 18.617], [5.929, 2.432, 16.761], [2.459, 9.216, 20.633], [10.032, 0.342, 12.378], [1.732, 4.778, 18.539], [5.617, 6.651, 17.886], [5.058, 9.723, 20.497], [0.928, 0.953, 23.485], [9.541, 1.31, 18.86], [4.603, 10.331, 16.277], [3.832, 3.258, 18.091], [7.798, 2.682, 19.188], [1.967, 2.7, 22.636], [0.926, 7.947, 23.483], [6.575, 8.203, 16.972], [1.109, 9.162, 19.014], [1.071, 0.74, 19.182], [7.081, 9.776, 18.97], [2.743, 2.778, 20.71], [5.092, 5.145, 14.35], [2.46, 5.562, 17.412], [0.704, 8.315, 15.054], [10.104, 2.366, 12.65], [5.996, 0.488, 14.15], [9.306, 4.907, 17.306], [8.346, 4.605, 14.419], [7.708, 3.5, 15.202], [9.44, 6.076, 16.266], [4.531, 7.266, 14.348], [3.79, 0.749, 18.888], [3.505, 10.052, 12.365], [2.007, 0.27, 14.755], [6.863, 0.478, 12.875], [8.604, 4.266, 12.925], [10.369, 8.64, 12.544], [4.006, 5.558, 17.28], [9.86, 6.543, 12.281]]}, "run_times": ["melt and quench of 2 cells with the learned potential PET-MAD, 64 runs (162 atoms): 1,854 to 4,591 s each on 4 vCPUs (AMD EPYC, Intel Xeon).", "r²SCAN relaxation, 128 runs (162 atoms): 320 to 6,192 s each on 16 vCPUs (AMD EPYC, Intel Xeon).", "HSE06 single point, 4 runs (162 atoms): 455 to 1,738 s each on 16 vCPUs (AMD EPYC, Intel Xeon)."]}